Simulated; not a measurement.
{"formula": "Ba3SnP3", "space_group": "P2_1/c", "property": "infrared spectrum", "method": {"name": "r²SCAN+rVV10, from the harmonic vibrations at Γ and the Born charges, with the response to a field in r²SCAN", "program": "dft", "known_error": "In our tests of r²SCAN on 200 measured infrared and Raman lines of 41 crystals, half of the frequencies were within 1.6% and nine in ten within 7%, soft ones worst, but no intensity was compared with a measurement."}, "notes": ["By symmetry, the optical modes are 21Ag + 21Bg, seen in Raman spectra alone; and 20Au + 19Bu, seen in infrared spectra alone.", "Only a few kinds of bond are examined in naming a mode's motion, so it may also stretch others.", "The lines are at their harmonic, transverse frequencies. Stability away from Γ wasn't calculated. Intensities are areas, averaged over directions and for a mole of the formula as it's written. A relative one has the largest as 100, and is null where symmetry forbids the line. Brackets give the direction of the field that is absorbed. Only the main shares of the kinetic energy are given.", "The values leave out spin–orbit coupling."], "caution": "Some of these results are doubtful; see the notes after them.", "structure": {"cell": {"a": 8.819, "b": 12.697, "c": 8.625, "beta": 114.23}, "sites": [["Ba", "4e", 0.0001, 0.1648, 0.0088], ["Ba", "4e", 0.2321, 0.5696, 0.2016], ["Ba", "4e", 0.4396, 0.2053, 0.821], ["Sn", "4e", 0.3354, 0.5062, 0.8616], ["P", "4e", 0.1664, 0.1322, 0.433], ["P", "4e", 0.2574, 0.6972, 0.8749], ["P", "4e", 0.3407, 0.0314, 0.0806]], "relaxed_in": "r²SCAN+rVV10", "starting_structure": "a calculated one from the Materials Project"}, "values": {"infrared_active_lines": 39, "strongest_line_cm-1": 293, "its_intensity_km_per_mol": 704, "total_intensity_km_per_mol": 4188, "highest_polar_longitudinal_frequency_cm-1": 339, "lines": [{"frequency_cm-1": 37, "symmetry": "Ag", "relative_intensity": null, "raman_active": true, "kinetic_energy": "Ba 97%"}, {"frequency_cm-1": 41, "symmetry": "Ag", "relative_intensity": null, "raman_active": true, "kinetic_energy": "Ba 91%"}, {"frequency_cm-1": 43, "symmetry": "Bu (⊥ b)", "relative_intensity": 4, "raman_active": false, "kinetic_energy": "Ba 94%"}, {"frequency_cm-1": 43, "symmetry": "Au (∥ b)", "relative_intensity": 2, "raman_active": false, "kinetic_energy": "Ba 87%"}, {"frequency_cm-1": 45, "symmetry": "Bg", "relative_intensity": null, "raman_active": true, "kinetic_energy": "Ba 95%"}, {"frequency_cm-1": 48, "symmetry": "Bu (⊥ b)", "relative_intensity": 5, "raman_active": false, "kinetic_energy": "Ba 90%"}, {"frequency_cm-1": 50, "symmetry": "Au (∥ b)", "relative_intensity": 0, "raman_active": false, "kinetic_energy": "Ba 68%, Sn 20%"}, {"frequency_cm-1": 50, "symmetry": "Ag", "relative_intensity": null, "raman_active": true, "kinetic_energy": "Ba 92%"}, {"frequency_cm-1": 53, "symmetry": "Au (∥ b)", "relative_intensity": 0, "raman_active": false, "kinetic_energy": "Ba 86%"}, {"frequency_cm-1": 57, "symmetry": "Ag", "relative_intensity": null, "raman_active": true, "kinetic_energy": "Ba 88%"}, {"frequency_cm-1": 58, "symmetry": "Bg", "relative_intensity": null, "raman_active": true, "kinetic_energy": "Ba 96%"}, {"frequency_cm-1": 61, "symmetry": "Bu (⊥ b)", "relative_intensity": 0, "raman_active": false, "kinetic_energy": "Ba 86%"}, {"frequency_cm-1": 62, "symmetry": "Au (∥ b)", "relative_intensity": 0, "raman_active": false, "kinetic_energy": "Ba 82%, Sn 15%"}, {"frequency_cm-1": 63, "symmetry": "Bg", "relative_intensity": null, "raman_active": true, "kinetic_energy": "Ba 92%"}, {"frequency_cm-1": 65, "symmetry": "Au (∥ b)", "relative_intensity": 2, "raman_active": false, "kinetic_energy": "Sn 57%, Ba 34%"}, {"frequency_cm-1": 66, "symmetry": "Bu (⊥ b)", "relative_intensity": 4, "raman_active": false, "kinetic_energy": "Ba 82%, Sn 15%"}, {"frequency_cm-1": 67, "symmetry": "Au (∥ b)", "relative_intensity": 7, "raman_active": false, "kinetic_energy": "Ba 83%"}, {"frequency_cm-1": 70, "symmetry": "Ag", "relative_intensity": null, "raman_active": true, "kinetic_energy": "Ba 93%"}, {"frequency_cm-1": 72, "symmetry": "Ag", "relative_intensity": null, "raman_active": true, "kinetic_energy": "Ba 82%"}, {"frequency_cm-1": 72, "symmetry": "Bg", "relative_intensity": null, "raman_active": true, "kinetic_energy": "Ba 74%, Sn 16%"}, {"frequency_cm-1": 76, "symmetry": "Bg", "relative_intensity": null, "raman_active": true, "kinetic_energy": "Ba 89%"}, {"frequency_cm-1": 77, "symmetry": "Bu (⊥ b)", "relative_intensity": 1, "raman_active": false, "kinetic_energy": "Ba 54%, Sn 42%"}, {"frequency_cm-1": 79, "symmetry": "Bg", "relative_intensity": null, "raman_active": true, "kinetic_energy": "Ba 93%"}, {"frequency_cm-1": 79, "symmetry": "Ag", "relative_intensity": null, "raman_active": true, "kinetic_energy": "Ba 88%"}, {"frequency_cm-1": 81, "symmetry": "Au (∥ b)", "relative_intensity": 6, "raman_active": false, "kinetic_energy": "Ba 68%, Sn 22%"}, {"frequency_cm-1": 84, "symmetry": "Bu (⊥ b)", "relative_intensity": 0, "raman_active": false, "kinetic_energy": "Ba 67%, Sn 27%"}, {"frequency_cm-1": 85, "symmetry": "Bg", "relative_intensity": null, "raman_active": true, "kinetic_energy": "Ba 88%"}, {"frequency_cm-1": 87, "symmetry": "Bg", "relative_intensity": null, "raman_active": true, "kinetic_energy": "Ba 67%, Sn 24%"}, {"frequency_cm-1": 87, "symmetry": "Bu (⊥ b)", "relative_intensity": 1, "raman_active": false, "kinetic_energy": "Ba 79%"}, {"frequency_cm-1": 88, "symmetry": "Ag", "relative_intensity": null, "raman_active": true, "kinetic_energy": "Ba 85%"}, {"frequency_cm-1": 93, "symmetry": "Au (∥ b)", "relative_intensity": 15, "raman_active": false, "kinetic_energy": "Ba 68%, Sn 22%"}, {"frequency_cm-1": 96, "symmetry": "Bg", "relative_intensity": null, "raman_active": true, "kinetic_energy": "Ba 75%"}, {"frequency_cm-1": 97, "symmetry": "Ag", "relative_intensity": null, "raman_active": true, "kinetic_energy": "Sn 48%, Ba 31%, P 22%", "motion": "shifts SnP₃ groups"}, {"frequency_cm-1": 98, "symmetry": "Bu (⊥ b)", "relative_intensity": 2, "raman_active": false, "kinetic_energy": "Sn 53%, Ba 32%", "motion": "shifts SnP₃ groups"}, {"frequency_cm-1": 100, "symmetry": "Au (∥ b)", "relative_intensity": 11, "raman_active": false, "kinetic_energy": "Ba 74%"}, {"frequency_cm-1": 101, "symmetry": "Bu (⊥ b)", "relative_intensity": 33, "raman_active": false, "kinetic_energy": "Ba 50%, P 38%"}, {"frequency_cm-1": 105, "symmetry": "Au (∥ b)", "relative_intensity": 0, "raman_active": false, "kinetic_energy": "Ba 75%, Sn 21%"}, {"frequency_cm-1": 106, "symmetry": "Bg", "relative_intensity": null, "raman_active": true, "kinetic_energy": "P 52%, Ba 35%"}, {"frequency_cm-1": 111, "symmetry": "Ag", "relative_intensity": null, "raman_active": true, "kinetic_energy": "Ba 51%, P 45%"}, {"frequency_cm-1": 115, "symmetry": "Bu (⊥ b)", "relative_intensity": 17, "raman_active": false, "kinetic_energy": "Ba 65%, Sn 21%"}, {"frequency_cm-1": 115, "symmetry": "Au (∥ b)", "relative_intensity": 0, "raman_active": false, "kinetic_energy": "Ba 65%, Sn 21%"}, {"frequency_cm-1": 119, "symmetry": "Bg", "relative_intensity": null, "raman_active": true, "kinetic_energy": "Sn 44%, Ba 33%, P 23%"}, {"frequency_cm-1": 123, "symmetry": "Ag", "relative_intensity": null, "raman_active": true, "kinetic_energy": "P 41%, Ba 38%, Sn 21%"}, {"frequency_cm-1": 124, "symmetry": "Bu (⊥ b)", "relative_intensity": 1, "raman_active": false, "kinetic_energy": "P 59%, Ba 33%", "motion": "turns SnP₃ groups"}, {"frequency_cm-1": 126, "symmetry": "Au (∥ b)", "relative_intensity": 10, "raman_active": false, "kinetic_energy": "P 74%, Ba 15%"}, {"frequency_cm-1": 131, "symmetry": "Ag", "relative_intensity": null, "raman_active": true, "kinetic_energy": "P 48%, Sn 33%, Ba 19%"}, {"frequency_cm-1": 136, "symmetry": "Bg", "relative_intensity": null, "raman_active": true, "kinetic_energy": "P 41%, Sn 33%, Ba 26%"}, {"frequency_cm-1": 140, "symmetry": "Ag", "relative_intensity": null, "raman_active": true, "kinetic_energy": "P 48%, Sn 30%, Ba 22%"}, {"frequency_cm-1": 143, "symmetry": "Bu (⊥ b)", "relative_intensity": 24, "raman_active": false, "kinetic_energy": "P 90%", "motion": "turns SnP₃ groups"}, {"frequency_cm-1": 147, "symmetry": "Au (∥ b)", "relative_intensity": 7, "raman_active": false, "kinetic_energy": "P 89%", "motion": "turns SnP₃ groups"}, {"frequency_cm-1": 147, "symmetry": "Bg", "relative_intensity": null, "raman_active": true, "kinetic_energy": "P 61%, Sn 31%"}, {"frequency_cm-1": 153, "symmetry": "Bg", "relative_intensity": null, "raman_active": true, "kinetic_energy": "Sn 48%, P 46%"}, {"frequency_cm-1": 153, "symmetry": "Bu (⊥ b)", "relative_intensity": 42, "raman_active": false, "kinetic_energy": "P 86%", "motion": "bends SnP₃ groups"}, {"frequency_cm-1": 155, "symmetry": "Ag", "relative_intensity": null, "raman_active": true, "kinetic_energy": "Sn 69%, P 29%", "motion": "shifts SnP₃ groups"}, {"frequency_cm-1": 160, "symmetry": "Au (∥ b)", "relative_intensity": 18, "raman_active": false, "kinetic_energy": "P 90%"}, {"frequency_cm-1": 162, "symmetry": "Au (∥ b)", "relative_intensity": 7, "raman_active": false, "kinetic_energy": "P 89%", "motion": "bends SnP₃ groups"}, {"frequency_cm-1": 164, "symmetry": "Ag", "relative_intensity": null, "raman_active": true, "kinetic_energy": "P 86%", "motion": "turns SnP₃ groups"}, {"frequency_cm-1": 165, "symmetry": "Bg", "relative_intensity": null, "raman_active": true, "kinetic_energy": "P 84%", "motion": "turns SnP₃ groups"}, {"frequency_cm-1": 175, "symmetry": "Bu (⊥ b)", "relative_intensity": 88, "raman_active": false, "kinetic_energy": "P 90%"}, {"frequency_cm-1": 177, "symmetry": "Ag", "relative_intensity": null, "raman_active": true, "kinetic_energy": "P 94%", "motion": "bends SnP₃ groups"}, {"frequency_cm-1": 180, "symmetry": "Bg", "relative_intensity": null, "raman_active": true, "kinetic_energy": "P 85%", "motion": "bends SnP₃ groups"}, {"frequency_cm-1": 184, "symmetry": "Au (∥ b)", "relative_intensity": 12, "raman_active": false, "kinetic_energy": "P 93%", "motion": "bends SnP₃ groups"}, {"frequency_cm-1": 186, "symmetry": "Ag", "relative_intensity": null, "raman_active": true, "kinetic_energy": "P 84%", "motion": "bends SnP₃ groups"}, {"frequency_cm-1": 188, "symmetry": "Bu (⊥ b)", "relative_intensity": 6, "raman_active": false, "kinetic_energy": "P 93%", "motion": "bends SnP₃ groups"}, {"frequency_cm-1": 196, "symmetry": "Bg", "relative_intensity": null, "raman_active": true, "kinetic_energy": "P 88%", "motion": "bends SnP₃ groups"}, {"frequency_cm-1": 219, "symmetry": "Bu (⊥ b)", "relative_intensity": 35, "raman_active": false, "kinetic_energy": "P 93%"}, {"frequency_cm-1": 224, "symmetry": "Au (∥ b)", "relative_intensity": 3, "raman_active": false, "kinetic_energy": "P 91%"}, {"frequency_cm-1": 227, "symmetry": "Ag", "relative_intensity": null, "raman_active": true, "kinetic_energy": "P 92%"}, {"frequency_cm-1": 231, "symmetry": "Bg", "relative_intensity": null, "raman_active": true, "kinetic_energy": "P 93%"}, {"frequency_cm-1": 281, "symmetry": "Bu (⊥ b)", "relative_intensity": 49, "raman_active": false, "kinetic_energy": "P 92%", "motion": "stretches Sn–P"}, {"frequency_cm-1": 292, "symmetry": "Ag", "relative_intensity": null, "raman_active": true, "kinetic_energy": "P 85%", "motion": "stretches Sn–P antisymmetrically"}, {"frequency_cm-1": 293, "symmetry": "Au (∥ b)", "relative_intensity": 100, "raman_active": false, "kinetic_energy": "P 83%, Sn 16%", "motion": "stretches Sn–P antisymmetrically"}, {"frequency_cm-1": 298, "symmetry": "Au (∥ b)", "relative_intensity": 5, "raman_active": false, "kinetic_energy": "P 93%", "motion": "stretches Sn–P"}, {"frequency_cm-1": 303, "symmetry": "Bg", "relative_intensity": null, "raman_active": true, "kinetic_energy": "P 86%", "motion": "stretches Sn–P antisymmetrically"}, {"frequency_cm-1": 306, "symmetry": "Ag", "relative_intensity": null, "raman_active": true, "kinetic_energy": "P 89%", "motion": "stretches Sn–P"}, {"frequency_cm-1": 312, "symmetry": "Bu (⊥ b)", "relative_intensity": 61, "raman_active": false, "kinetic_energy": "P 84%, Sn 16%", "motion": "stretches Sn–P antisymmetrically"}, {"frequency_cm-1": 315, "symmetry": "Au (∥ b)", "relative_intensity": 1, "raman_active": false, "kinetic_energy": "P 83%, Sn 17%", "motion": "stretches Sn–P"}, {"frequency_cm-1": 318, "symmetry": "Bg", "relative_intensity": null, "raman_active": true, "kinetic_energy": "P 89%", "motion": "stretches Sn–P"}, {"frequency_cm-1": 319, "symmetry": "Bu (⊥ b)", "relative_intensity": 11, "raman_active": false, "kinetic_energy": "P 84%, Sn 16%", "motion": "stretches Sn–P antisymmetrically"}, {"frequency_cm-1": 332, "symmetry": "Ag", "relative_intensity": null, "raman_active": true, "kinetic_energy": "P 90%", "motion": "stretches Sn–P"}, {"frequency_cm-1": 332, "symmetry": "Bg", "relative_intensity": null, "raman_active": true, "kinetic_energy": "P 89%", "motion": "stretches Sn–P"}]}, "ground_state": {"method": "r²SCAN+rVV10", "program": "dft", "energy_above_hull_meV_per_atom": 0, "magnetic_order": "none"}, "notes_on_the_results": {"notes": ["The second strongest line, at 175 cm⁻¹, is 88% as strong as the strongest, so a small error could make them change places.", "The Born charges, as means over directions and each element's atoms, are 2.78 for Ba, 1.97 for Sn and −3.44 for P. A line's dipole needn't follow from the mean Born charges, since their principal values run from 1.99 to 3.68 for Ba, from 1.35 to 2.52 for Sn and from −4.90 to −2.60 for P.", "The remaining notes are on the crystal's structure and ground state.", "At its size, the gap in r²SCAN+rVV10 is typically 20 to 40% too narrow, by our tests, and can be under half the real one."]}, "run_times": {"this_property": ["r²SCAN+rVV10 finite-difference Γ-point phonons with their ground state (28 atoms, 32 k-points): 7.0 min on 16 vCPUs (AMD EPYC).", "r²SCAN DFPT permittivity and Born charges with their ground state (28 atoms, 32 k-points, further k-points of its own for the field's response): 4.8 min on 16 vCPUs (AMD EPYC).", "Together these used 3.2 vCPU-hours."]}}